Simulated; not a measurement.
{"series": "Core levels after adsorption of AlMe2Cl on NHx-ended nitrides", "what_changes": "the nitride", "about": "These values are gathered from the members' own records, and the series may have further members that aren't given here. A pair of members is compared in the methods that have both. The methods disagree on it if two put it in opposite orders, each by more than any stated margin, and it's otherwise too close to tell if one is within that margin. Signs are counted likewise. A percentage is null where the mean size is within the margin. Agreement between methods doesn't show that they're right.", "quantities": [{"quantity": "Al 2p3/2 binding energy from the clean face's vacuum level, in eV", "methods_and_checks": ["Plane-wave PAW DFT in VASP 6.6.1, as the difference of total energies with and without a core hole, corrected on a surface for the hole's periodic images. Each functional takes the same structure, which r²SCAN+rVV10 in our DFT code relaxed, mostly from a learned potential's proposal. Each element's binding energies are tied to one measured line, so the functionals' agreement on their size shows little, and it's their changes between members that test them. The runs have a frozen core, and on our test molecules r²SCAN's 2p shifts of Al, Si, P and S were on average 6 to 7% larger than all-electron PySCF's, by up to 0.6 eV, and some metals' were off by as large a share or more. A small shift whose initial- and final-state parts nearly cancel can be off by a larger one. A member with unlike atoms of an element gives the sort that its note names. Unless the quantity names an element, that atom can be of another element from one member to the next, as the one that binds comes first. Outside metals each face has its own zero, its vacuum level, so a change of binding energy between faces includes that of their potentials, and spectra wouldn't show it as it stands. Members can differ in their site and coverage, and their own records have the known errors."], "members": [{"member": "AlN(0001), with NH₂ on three in four of the top Al atoms and NH₃ on the rest", "note": "2p3/2 of Al in AlMe2Cl, bonded to 2 C and Cl, and to N of the surface; its own record has a doubt; its sort is unchecked against measurements", "r²SCAN": 77.09, "HSE06": 77.02, "PBEsol": 76.99}, {"member": "β-Si₃N₄(0001) with 6.0 NH₂ and 6.0 NH per nm²", "note": "2p3/2 of Al in AlMe2Cl, bonded to 2 C and Cl, and to N of the surface; its sort is unchecked against measurements", "r²SCAN": 77.04, "HSE06": 76.97, "PBEsol": 76.91}], "agreement": {"margin": 0.1, "all methods": {"on_each_member's_sign": {"agree": 2, "disagree": 0}, "on_each_pair's_order": {"agree": 0, "disagree": 0, "too_close_to_tell": 1}}, "HSE06 against r²SCAN": {"on_each_member's_sign": {"agree": 2, "disagree": 0}, "on_each_pair's_order": {"agree": 0, "disagree": 0, "too_close_to_tell": 1}, "mean_difference": -0.07, "mean_absolute_difference_as_percent_of_the_mean_size": 0.1, "mean_absolute_difference_in_changes_between_members_as_percent_of_their_mean_size": null}, "PBEsol against r²SCAN": {"on_each_member's_sign": {"agree": 2, "disagree": 0}, "on_each_pair's_order": {"agree": 0, "disagree": 0, "too_close_to_tell": 1}, "mean_difference": -0.115, "mean_absolute_difference_as_percent_of_the_mean_size": 0.1, "mean_absolute_difference_in_changes_between_members_as_percent_of_their_mean_size": null}}}, {"quantity": "shift from free AlMe2Cl's Al bonded to 2 C and Cl, in eV", "methods_and_checks": ["Plane-wave PAW DFT in VASP 6.6.1, as the difference of total energies with and without a core hole, corrected on a surface for the hole's periodic images. Each functional takes the same structure, which r²SCAN+rVV10 in our DFT code relaxed, mostly from a learned potential's proposal. Each element's binding energies are tied to one measured line, so the functionals' agreement on their size shows little, and it's their changes between members that test them. The runs have a frozen core, and on our test molecules r²SCAN's 2p shifts of Al, Si, P and S were on average 6 to 7% larger than all-electron PySCF's, by up to 0.6 eV, and some metals' were off by as large a share or more. A small shift whose initial- and final-state parts nearly cancel can be off by a larger one. A member with unlike atoms of an element gives the sort that its note names. Unless the quantity names an element, that atom can be of another element from one member to the next, as the one that binds comes first. Outside metals each face has its own zero, its vacuum level, so a change of binding energy between faces includes that of their potentials, and spectra wouldn't show it as it stands. Members can differ in their site and coverage, and their own records have the known errors."], "members": [{"member": "AlN(0001), with NH₂ on three in four of the top Al atoms and NH₃ on the rest", "note": "2p3/2 of Al in AlMe2Cl, bonded to 2 C and Cl, and to N of the surface; counted from free AlMe2Cl's Al bonded to 2 C and Cl; its own record has a doubt; its sort is unchecked against measurements", "r²SCAN": -3.37, "HSE06": -3.41, "PBEsol": -3.38}, {"member": "β-Si₃N₄(0001) with 6.0 NH₂ and 6.0 NH per nm²", "note": "2p3/2 of Al in AlMe2Cl, bonded to 2 C and Cl, and to N of the surface; counted from free AlMe2Cl's Al bonded to 2 C and Cl; its sort is unchecked against measurements", "r²SCAN": -3.42, "HSE06": -3.47, "PBEsol": -3.46}, {"member": "TiN(111), with a full layer of NH in the places of the next N", "note": "2p3/2 of Al in AlMe2Cl, bonded to 2 C and Cl, and to N of the surface; counted from free AlMe2Cl's Al bonded to 2 C and Cl; its sort is unchecked against measurements", "r²SCAN": -4.96, "RPBE": -4.96, "PBEsol": -4.93}], "agreement": {"margin": 0.1, "all methods": {"on_each_member's_sign": {"agree": 3, "disagree": 0}, "on_each_pair's_order": {"agree": 2, "disagree": 0, "too_close_to_tell": 1}}, "PBEsol against r²SCAN": {"on_each_member's_sign": {"agree": 3, "disagree": 0}, "on_each_pair's_order": {"agree": 2, "disagree": 0, "too_close_to_tell": 1}, "mean_difference": -0.00667, "mean_absolute_difference_as_percent_of_the_mean_size": 0.7, "mean_absolute_difference_in_changes_between_members_as_percent_of_their_mean_size": 4.4}, "HSE06 against r²SCAN": {"on_each_member's_sign": {"agree": 2, "disagree": 0}, "on_each_pair's_order": {"agree": 0, "disagree": 0, "too_close_to_tell": 1}, "mean_difference": -0.045, "mean_absolute_difference_as_percent_of_the_mean_size": 1.3, "mean_absolute_difference_in_changes_between_members_as_percent_of_their_mean_size": null}}}, {"quantity": "Cl 2p3/2 binding energy from the clean face's vacuum level, in eV", "methods_and_checks": ["Plane-wave PAW DFT in VASP 6.6.1, as the difference of total energies with and without a core hole, corrected on a surface for the hole's periodic images. Each functional takes the same structure, which r²SCAN+rVV10 in our DFT code relaxed, mostly from a learned potential's proposal. Each element's binding energies are tied to one measured line, so the functionals' agreement on their size shows little, and it's their changes between members that test them. The runs have a frozen core, and on our test molecules r²SCAN's 2p shifts of Al, Si, P and S were on average 6 to 7% larger than all-electron PySCF's, by up to 0.6 eV, and some metals' were off by as large a share or more. A small shift whose initial- and final-state parts nearly cancel can be off by a larger one. A member with unlike atoms of an element gives the sort that its note names. Unless the quantity names an element, that atom can be of another element from one member to the next, as the one that binds comes first. Outside metals each face has its own zero, its vacuum level, so a change of binding energy between faces includes that of their potentials, and spectra wouldn't show it as it stands. Members can differ in their site and coverage, and their own records have the known errors."], "members": [{"member": "AlN(0001), with NH₂ on three in four of the top Al atoms and NH₃ on the rest", "note": "2p3/2 of Cl in AlMe2Cl, bonded to Al; its own record has a doubt; its sort is unchecked against measurements", "r²SCAN": 202.45, "HSE06": 202.41, "PBEsol": 202.49}, {"member": "β-Si₃N₄(0001) with 6.0 NH₂ and 6.0 NH per nm²", "note": "2p3/2 of Cl in AlMe2Cl, bonded to Al; its sort is unchecked against measurements", "r²SCAN": 202.6, "HSE06": 202.55, "PBEsol": 202.62}], "agreement": {"margin": 0.1, "all methods": {"on_each_member's_sign": {"agree": 2, "disagree": 0}, "on_each_pair's_order": {"agree": 1, "disagree": 0}}, "HSE06 against r²SCAN": {"on_each_member's_sign": {"agree": 2, "disagree": 0}, "on_each_pair's_order": {"agree": 1, "disagree": 0}, "mean_difference": -0.045, "mean_absolute_difference_as_percent_of_the_mean_size": 0.0, "mean_absolute_difference_in_changes_between_members_as_percent_of_their_mean_size": 6.7}, "PBEsol against r²SCAN": {"on_each_member's_sign": {"agree": 2, "disagree": 0}, "on_each_pair's_order": {"agree": 1, "disagree": 0}, "mean_difference": 0.03, "mean_absolute_difference_as_percent_of_the_mean_size": 0.0, "mean_absolute_difference_in_changes_between_members_as_percent_of_their_mean_size": 13.3}}}, {"quantity": "shift from free AlMe2Cl's Cl bonded to Al, in eV", "methods_and_checks": ["Plane-wave PAW DFT in VASP 6.6.1, as the difference of total energies with and without a core hole, corrected on a surface for the hole's periodic images. Each functional takes the same structure, which r²SCAN+rVV10 in our DFT code relaxed, mostly from a learned potential's proposal. Each element's binding energies are tied to one measured line, so the functionals' agreement on their size shows little, and it's their changes between members that test them. The runs have a frozen core, and on our test molecules r²SCAN's 2p shifts of Al, Si, P and S were on average 6 to 7% larger than all-electron PySCF's, by up to 0.6 eV, and some metals' were off by as large a share or more. A small shift whose initial- and final-state parts nearly cancel can be off by a larger one. A member with unlike atoms of an element gives the sort that its note names. Unless the quantity names an element, that atom can be of another element from one member to the next, as the one that binds comes first. Outside metals each face has its own zero, its vacuum level, so a change of binding energy between faces includes that of their potentials, and spectra wouldn't show it as it stands. Members can differ in their site and coverage, and their own records have the known errors."], "members": [{"member": "AlN(0001), with NH₂ on three in four of the top Al atoms and NH₃ on the rest", "note": "2p3/2 of Cl in AlMe2Cl, bonded to Al; counted from free AlMe2Cl's Cl bonded to Al; its own record has a doubt; its sort is unchecked against measurements", "r²SCAN": -2.9, "HSE06": -2.92, "PBEsol": -2.87}, {"member": "β-Si₃N₄(0001) with 6.0 NH₂ and 6.0 NH per nm²", "note": "2p3/2 of Cl in AlMe2Cl, bonded to Al; counted from free AlMe2Cl's Cl bonded to Al; its sort is unchecked against measurements", "r²SCAN": -2.75, "HSE06": -2.77, "PBEsol": -2.75}, {"member": "TiN(111), with a full layer of NH in the places of the next N", "note": "2p3/2 of Cl in AlMe2Cl, bonded to Al; counted from free AlMe2Cl's Cl bonded to Al; its own record has a doubt; its sort is unchecked against measurements. With a hole in every cell the work function is under 2 eV, so the species probably draws too many electrons.", "r²SCAN": -4.08, "RPBE": -4.11, "PBEsol": -4.01}], "agreement": {"margin": 0.1, "all methods": {"on_each_member's_sign": {"agree": 3, "disagree": 0}, "on_each_pair's_order": {"agree": 3, "disagree": 0}}, "PBEsol against r²SCAN": {"on_each_member's_sign": {"agree": 3, "disagree": 0}, "on_each_pair's_order": {"agree": 3, "disagree": 0}, "mean_difference": 0.0333, "mean_absolute_difference_as_percent_of_the_mean_size": 1.0, "mean_absolute_difference_in_changes_between_members_as_percent_of_their_mean_size": 5.3}, "HSE06 against r²SCAN": {"on_each_member's_sign": {"agree": 2, "disagree": 0}, "on_each_pair's_order": {"agree": 1, "disagree": 0}, "mean_difference": -0.02, "mean_absolute_difference_as_percent_of_the_mean_size": 0.7, "mean_absolute_difference_in_changes_between_members_as_percent_of_their_mean_size": 0.0}}}, {"quantity": "C 1s binding energy from the clean face's vacuum level, in eV", "methods_and_checks": ["Plane-wave PAW DFT in VASP 6.6.1, as the difference of total energies with and without a core hole, corrected on a surface for the hole's periodic images. Each functional takes the same structure, which r²SCAN+rVV10 in our DFT code relaxed, mostly from a learned potential's proposal. Each element's binding energies are tied to one measured line, so the functionals' agreement on their size shows little, and it's their changes between members that test them. The runs have a frozen core, and on our test molecules r²SCAN's 2p shifts of Al, Si, P and S were on average 6 to 7% larger than all-electron PySCF's, by up to 0.6 eV, and some metals' were off by as large a share or more. A small shift whose initial- and final-state parts nearly cancel can be off by a larger one. A member with unlike atoms of an element gives the sort that its note names. Unless the quantity names an element, that atom can be of another element from one member to the next, as the one that binds comes first. Outside metals each face has its own zero, its vacuum level, so a change of binding energy between faces includes that of their potentials, and spectra wouldn't show it as it stands. Members can differ in their site and coverage, and their own records have the known errors."], "members": [{"member": "AlN(0001), with NH₂ on three in four of the top Al atoms and NH₃ on the rest", "note": "1s of C in AlMe2Cl, bonded to 3 H and Al; its own record has a doubt; its sort is unchecked against measurements", "r²SCAN": 287.07, "HSE06": 287.09, "PBEsol": 287.19}, {"member": "β-Si₃N₄(0001) with 6.0 NH₂ and 6.0 NH per nm²", "note": "1s of C in AlMe2Cl, bonded to 3 H and Al; its sort is unchecked against measurements", "r²SCAN": 287.18, "HSE06": 287.21, "PBEsol": 287.26}], "agreement": {"margin": 0.1, "all methods": {"on_each_member's_sign": {"agree": 2, "disagree": 0}, "on_each_pair's_order": {"agree": 0, "disagree": 0, "too_close_to_tell": 1}}, "HSE06 against r²SCAN": {"on_each_member's_sign": {"agree": 2, "disagree": 0}, "on_each_pair's_order": {"agree": 1, "disagree": 0}, "mean_difference": 0.025, "mean_absolute_difference_as_percent_of_the_mean_size": 0.0, "mean_absolute_difference_in_changes_between_members_as_percent_of_their_mean_size": 9.1}, "PBEsol against r²SCAN": {"on_each_member's_sign": {"agree": 2, "disagree": 0}, "on_each_pair's_order": {"agree": 0, "disagree": 0, "too_close_to_tell": 1}, "mean_difference": 0.1, "mean_absolute_difference_as_percent_of_the_mean_size": 0.0, "mean_absolute_difference_in_changes_between_members_as_percent_of_their_mean_size": 36.4}}}, {"quantity": "shift from free AlMe2Cl's C bonded to 3 H and Al, in eV", "methods_and_checks": ["Plane-wave PAW DFT in VASP 6.6.1, as the difference of total energies with and without a core hole, corrected on a surface for the hole's periodic images. Each functional takes the same structure, which r²SCAN+rVV10 in our DFT code relaxed, mostly from a learned potential's proposal. Each element's binding energies are tied to one measured line, so the functionals' agreement on their size shows little, and it's their changes between members that test them. The runs have a frozen core, and on our test molecules r²SCAN's 2p shifts of Al, Si, P and S were on average 6 to 7% larger than all-electron PySCF's, by up to 0.6 eV, and some metals' were off by as large a share or more. A small shift whose initial- and final-state parts nearly cancel can be off by a larger one. A member with unlike atoms of an element gives the sort that its note names. Unless the quantity names an element, that atom can be of another element from one member to the next, as the one that binds comes first. Outside metals each face has its own zero, its vacuum level, so a change of binding energy between faces includes that of their potentials, and spectra wouldn't show it as it stands. Members can differ in their site and coverage, and their own records have the known errors."], "members": [{"member": "AlN(0001), with NH₂ on three in four of the top Al atoms and NH₃ on the rest", "note": "1s of C in AlMe2Cl, bonded to 3 H and Al; counted from free AlMe2Cl's C bonded to 3 H and Al; its own record has a doubt; its sort is unchecked against measurements", "r²SCAN": -2.83, "HSE06": -2.85, "PBEsol": -2.8}, {"member": "β-Si₃N₄(0001) with 6.0 NH₂ and 6.0 NH per nm²", "note": "1s of C in AlMe2Cl, bonded to 3 H and Al; counted from free AlMe2Cl's C bonded to 3 H and Al; its sort is unchecked against measurements", "r²SCAN": -2.72, "HSE06": -2.73, "PBEsol": -2.73}, {"member": "TiN(111), with a full layer of NH in the places of the next N", "note": "1s of C in AlMe2Cl, bonded to 3 H and Al; counted from free AlMe2Cl's C bonded to 3 H and Al; its own record has a doubt; its sort is unchecked against measurements. With a hole in every cell the work function is under 2 eV, so the species probably draws too many electrons.", "r²SCAN": -3.89, "RPBE": -3.91, "PBEsol": -3.84}], "agreement": {"margin": 0.1, "all methods": {"on_each_member's_sign": {"agree": 3, "disagree": 0}, "on_each_pair's_order": {"agree": 2, "disagree": 0, "too_close_to_tell": 1}}, "PBEsol against r²SCAN": {"on_each_member's_sign": {"agree": 3, "disagree": 0}, "on_each_pair's_order": {"agree": 2, "disagree": 0, "too_close_to_tell": 1}, "mean_difference": 0.0233, "mean_absolute_difference_as_percent_of_the_mean_size": 1.0, "mean_absolute_difference_in_changes_between_members_as_percent_of_their_mean_size": 5.1}, "HSE06 against r²SCAN": {"on_each_member's_sign": {"agree": 2, "disagree": 0}, "on_each_pair's_order": {"agree": 1, "disagree": 0}, "mean_difference": -0.015, "mean_absolute_difference_as_percent_of_the_mean_size": 0.5, "mean_absolute_difference_in_changes_between_members_as_percent_of_their_mean_size": 9.1}}}, {"quantity": "shift from the substrate's own line, of a surface atom that the species has changed, in eV", "methods_and_checks": ["Plane-wave PAW DFT in VASP 6.6.1, as the difference of total energies with and without a core hole, corrected on a surface for the hole's periodic images. Each functional takes the same structure, which r²SCAN+rVV10 in our DFT code relaxed, mostly from a learned potential's proposal. Each element's binding energies are tied to one measured line, so the functionals' agreement on their size shows little, and it's their changes between members that test them. The runs have a frozen core, and on our test molecules r²SCAN's 2p shifts of Al, Si, P and S were on average 6 to 7% larger than all-electron PySCF's, by up to 0.6 eV, and some metals' were off by as large a share or more. A small shift whose initial- and final-state parts nearly cancel can be off by a larger one. A member with unlike atoms of an element gives the sort that its note names. Unless the quantity names an element, that atom can be of another element from one member to the next, as the one that binds comes first. Outside metals each face has its own zero, its vacuum level, so a change of binding energy between faces includes that of their potentials, and spectra wouldn't show it as it stands. Members can differ in their site and coverage, and their own records have the known errors."], "members": [{"member": "AlN(0001), with NH₂ on three in four of the top Al atoms and NH₃ on the rest", "note": "1s of surface N bonded to 2 H and Al, and to Al of the species; its own record has a doubt; its sort is unchecked against measurements. Its polar slab has a field that, by a PBEsol test of one ending, lowers the top's lines against the substrate's own by roughly 0.55 eV, which can be most of a shift.", "r²SCAN": 1.36, "HSE06": 1.32, "PBEsol": 1.2}, {"member": "β-Si₃N₄(0001) with 6.0 NH₂ and 6.0 NH per nm²", "note": "1s of surface N bonded to 2 H and Si, and to Al of the species; its sort is unchecked against measurements", "r²SCAN": 2.43, "HSE06": 2.46, "PBEsol": 2.24}, {"member": "TiN(111), with a full layer of NH in the places of the next N", "note": "1s of surface N bonded to 3 Ti, and to Al of the species; its sort is unchecked against measurements", "r²SCAN": -1.33, "RPBE": -1.35, "PBEsol": -1.35}], "agreement": {"margin": 0.1, "all methods": {"on_each_member's_sign": {"agree": 3, "disagree": 0}, "on_each_pair's_order": {"agree": 3, "disagree": 0}}, "PBEsol against r²SCAN": {"on_each_member's_sign": {"agree": 3, "disagree": 0}, "on_each_pair's_order": {"agree": 3, "disagree": 0}, "mean_difference": -0.123, "mean_absolute_difference_as_percent_of_the_mean_size": 7.2, "mean_absolute_difference_in_changes_between_members_as_percent_of_their_mean_size": 4.5}, "HSE06 against r²SCAN": {"on_each_member's_sign": {"agree": 2, "disagree": 0}, "on_each_pair's_order": {"agree": 1, "disagree": 0}, "mean_difference": -0.005, "mean_absolute_difference_as_percent_of_the_mean_size": 1.8, "mean_absolute_difference_in_changes_between_members_as_percent_of_their_mean_size": 6.5}}}]}